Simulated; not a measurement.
{"material": "amorphous Mg₀.₆La₀.₄O₁.₂ on monolayer MoS₂", "family": "amorphous insulators on monolayer channels", "design": {"channel": "MoS2", "host": "Mg", "guest": "La", "share": 0.4, "nitrogen": 0}, "what": "one periodic stack of amorphous Mg₀.₆La₀.₄O₁.₂ and monolayer MoS₂, with two interfaces", "formula": "La22Mg33Mo12H8O70S24", "method": "A stack is periodic, with one perfect trigonal prismatic sheet of 12 formula units between the two faces of a film of the insulator. The film was melted and quenched alone by the learned potential PET-MAD, with every mass set to 25 u, and four hydrogens on each face, which extra anions balance (two H₂O in an oxide). Restraints kept it within 21 Å, the anions apart, and each hydrogen on an anion near its face. That potential, with D3's dispersion, laid the sheet on the film and set the stack's height. Then r²SCAN+rVV10 relaxed its atoms for up to about eight steps at Γ, and r²SCAN at one other k-point lined up the sheet and the film's middle by the potentials at their atoms. The insulator's edges are medians over 6 cells of the glass alone, which PET-MAD quenched and r²SCAN relaxed. They are from PBE0 with 1/ε∞ of exact exchange, in one snapshot of PET-MAD's zero-point and 300 K vibrations. The sheet is cut from the 2H crystal, as r²SCAN+rVV10 relaxes that. Its edges are the free sheet's in HSE06, each moved as spin–orbit coupling moves r²SCAN's. The code is our DFT code, but for the crystal, the spin–orbit shifts and the glass's ε∞, which are VASP's.", "check_against_measurements": {"summary": "This method failed its check, against 20 barriers for holes by photoemission on MoS₂ and WS₂ of one or more layers. A change of insulator was 1.31 eV off (root mean square), where 0.5 was allowed and predicting no change gives 1.28. The values were 1.0 eV off, and the worst, one each of TiO₂ and ZnO, 2.5 eV. Three changes of channel on silica were 0.95 eV off, against 0.57. Six conduction edges by internal photoemission were from 0.4 eV too low to 1.4 eV too high. These figures are from before hydrogen was tethered to the anions in the melt. The channel's gap, which the barrier for electrons subtracts, is unchecked, as are the density, the permittivity and the bonds.", "properties": {}}, "caveats": ["The barriers rest on the dipoles of the film's faces, which the potential and the assumed amount of hydrogen set, and the standard errors leave that out. The potential feels no long-range field, and nothing keeps a film unpolarised. So a stack's barriers are for the film's middle, between faces whose own can differ by 2 eV. An insulator that is grown on a sheet may meet it quite differently, and its screening of the sheet's gap isn't included.", "A stack has a gap if r²SCAN gives it over 0.3 eV at its one k-point. The others are averaged in, and the mean is unsound if they are the majority.", "By our own rule, a cell is partly crystallised if its cations' strongest Bragg peak is over half a perfect crystal's. Glassy ones have 0.15 to 0.4 of it, and some lie between.", "The hybrid's gaps of these glasses can miss those of real films by about 2 eV either way. Silica's is 9.9 eV against a measured 8.9 (Afanas'ev and Stesmans, 2000).", "The quick quench leaves defects in some films, such as molecules of water, or silicon with under four anions."], "this_stack": {"electron_barrier_ev": 3.323, "hole_barrier_ev": -0.018, "r2scan_gap_at_one_k_point_ev": 0.95}, "mean_of_all_stacks": {"electron_barrier_ev": 3.399, "hole_barrier_ev": -0.094, "percent_with_a_gap": 87.5}, "partly_crystallised": false, "strongest_bragg_peak_of_the_cations": 0.175, "closest_pair_across_without_hydrogen": {"atoms": "S–O", "angstrom": 2.9}, "hydrogens_on_no_anion": 0, "oxygens_with_two_or_more_hydrogens": 0, "quench_ps": 15.0, "structure_from_learned_potential": {"lattice_angstrom": [[11.0, 0.0, 0.0], [-5.5, 9.526, 0.0], [0.0, 0.0, 25.565]], "sites_fractional": [["Mo", 0.1605, 0.6478, 0.0605], ["S", 0.827, 0.3132, 0.0005], ["S", 0.8299, 0.3181, 0.1223], ["Mo", 0.3274, 0.9817, 0.0616], ["S", 0.995, 0.6483, 0.9991], ["S", 0.994, 0.6489, 0.121], ["Mo", 0.1619, 0.148, 0.0622], ["S", 0.8287, 0.8164, 1.0], ["S", 0.8296, 0.8134, 0.1203], ["Mo", 0.3269, 0.4805, 0.0603], ["S", 0.9957, 0.1484, 0.0017], ["S", 0.9959, 0.1501, 0.1228], ["Mo", 0.4936, 0.8126, 0.0611], ["S", 0.1602, 0.4805, 0.9996], ["S", 0.1616, 0.4818, 0.1212], ["Mo", 0.4949, 0.3156, 0.0617], ["S", 0.1625, 0.9833, 0.0002], ["S", 0.1602, 0.9804, 0.1223], ["Mo", 0.6598, 0.6466, 0.0598], ["S", 0.3268, 0.3127, 0.0017], ["S", 0.3285, 0.3168, 0.1225], ["Mo", 0.83, 0.982, 0.0621], ["S", 0.4929, 0.6472, 0.999], ["S", 0.4918, 0.6453, 0.1204], ["Mo", 0.6624, 0.1487, 0.0625], ["S", 0.3289, 0.8159, 0.0002], ["S", 0.3273, 0.8135, 0.122], ["Mo", 0.8281, 0.4818, 0.0603], ["S", 0.4953, 0.1488, 0.0016], ["S", 0.4943, 0.1493, 0.1224], ["Mo", 0.9965, 0.8154, 0.0602], ["S", 0.66, 0.4796, 0.9992], ["S", 0.6629, 0.4831, 0.1212], ["Mo", 0.9944, 0.3154, 0.0611], ["S", 0.6637, 0.9813, 0.0024], ["S", 0.6606, 0.9782, 0.1229], ["O", 0.0414, 0.1851, 0.3059], ["O", 0.6815, 0.5204, 0.7648], ["Mg", 0.6375, 0.1731, 0.8438], ["O", 0.5277, 0.6941, 0.3802], ["O", 0.1399, 0.1605, 0.4475], ["O", 0.3345, 0.7883, 0.3255], ["O", 0.9961, 0.3014, 0.6442], ["La", 0.0308, 0.6344, 0.836], ["La", 0.1943, 0.2225, 0.8141], ["O", 0.3889, 0.4444, 0.7856], ["Mg", 0.8174, 0.9167, 0.5552], ["O", 0.0401, 0.6646, 0.3511], ["O", 0.2137, 0.5374, 0.6984], ["O", 0.6845, 0.5049, 0.64], ["Mg", 0.0914, 0.8581, 0.5757], ["O", 0.9666, 0.1149, 0.556], ["La", 0.5932, 0.5257, 0.8486], ["La", 0.0492, 0.0763, 0.6665], ["O", 0.4375, 0.2738, 0.5582], ["O", 0.7484, 0.2692, 0.593], ["O", 0.2013, 0.0133, 0.3546], ["Mg", 0.9465, 0.296, 0.8316], ["O", 0.3724, 0.4756, 0.473], ["O", 0.4058, 0.9909, 0.2386], ["Mg", 0.8279, 0.1602, 0.33], ["Mg", 0.214, 0.8387, 0.3615], ["O", 0.6681, 0.9559, 0.577], ["O", 0.5919, 0.0391, 0.899], ["Mg", 0.1707, 0.5955, 0.3191], ["La", 0.8873, 0.7085, 0.4849], ["Mg", 0.5746, 0.4859, 0.5756], ["La", 0.0393, 0.3304, 0.2423], ["O", 0.8998, 0.8899, 0.2457], ["La", 0.6301, 0.2504, 0.517], ["La", 0.9891, 0.4567, 0.5652], ["La", 0.873, 0.1194, 0.464], ["O", 0.866, 0.9039, 0.7823], ["O", 0.6131, 0.7418, 0.8539], ["O", 0.1462, 0.91, 0.5033], ["Mg", 0.7715, 0.4297, 0.2803], ["Mg", 0.7872, 0.4218, 0.7656], ["Mg", 0.5102, 0.0537, 0.4141], ["La", 0.2125, 0.2504, 0.5301], ["Mg", 0.2397, 0.0419, 0.4381], ["O", 0.6835, 0.4965, 0.5133], ["O", 0.4972, 0.2257, 0.6767], ["Mg", 0.8619, 0.6789, 0.6351], ["Mg", 0.9829, 0.3638, 0.7155], ["O", 0.7726, 0.506, 0.4137], ["Mg", 0.3565, 0.173, 0.6243], ["O", 0.8072, 0.3575, 0.8357], ["O", 0.8697, 0.3206, 0.4926], ["Mg", 0.5755, 0.8894, 0.5092], ["O", 0.4616, 0.2019, 0.4297], ["O", 0.0454, 0.6201, 0.491], ["O", 0.7876, 0.006, 0.678], ["La", 0.1908, 0.3273, 0.3711], ["Mg", 0.3719, 0.5835, 0.5356], ["O", 0.8872, 0.7971, 0.5744], ["O", 0.3511, 0.8004, 0.8322], ["O", 0.9156, 0.3817, 0.3002], ["O", 0.5472, 0.8228, 0.265], ["O", 0.9907, 0.536, 0.7534], ["O", 0.4027, 0.8379, 0.6996], ["Mg", 0.7283, 0.9039, 0.23], ["Mg", 0.3702, 0.6352, 0.4299], ["O", 0.3178, 0.9091, 0.4252], ["La", 0.5416, 0.4407, 0.4293], ["O", 0.1538, 0.8163, 0.7755], ["O", 0.6403, 0.689, 0.213], ["Mg", 0.8186, 0.1385, 0.6158], ["O", 0.0312, 0.6668, 0.6114], ["La", 0.9633, 0.4669, 0.415], ["O", 0.4942, 0.6055, 0.5936], ["La", 0.1471, 0.7281, 0.6935], ["Mg", 0.711, 0.8161, 0.4096], ["O", 0.7928, 0.1063, 0.2503], ["Mg", 0.6916, 0.3331, 0.6529], ["O", 0.2698, 0.2885, 0.6437], ["La", 0.5288, 0.0728, 0.732], ["O", 0.9781, 0.1627, 0.8746], ["O", 0.3798, 0.3316, 0.8815], ["Mg", 0.3595, 0.7952, 0.2503], ["O", 0.19, 0.9949, 0.6269], ["O", 0.1187, 0.9784, 0.8446], ["Mg", 0.2324, 0.7907, 0.4843], ["La", 0.8766, 0.8883, 0.8707], ["O", 0.166, 0.6277, 0.2378], ["Mg", 0.8551, 0.6408, 0.3577], ["O", 0.5707, 0.679, 0.7196], ["Mg", 0.0481, 0.9124, 0.7663], ["O", 0.8507, 0.6723, 0.8606], ["O", 0.4611, 0.1283, 0.807], ["O", 0.9455, 0.2539, 0.3938], ["O", 0.7301, 0.5755, 0.3002], ["La", 0.5156, 0.5846, 0.2909], ["La", 0.5624, 0.8036, 0.6492], ["La", 0.9751, 0.9633, 0.3303], ["O", 0.7332, 0.8567, 0.4843], ["O", 0.6028, 0.2704, 0.2598], ["O", 0.8725, 0.7938, 0.4], ["La", 0.4829, 0.4294, 0.7045], ["O", 0.1945, 0.5324, 0.3935], ["Mg", 0.2922, 0.9524, 0.8268], ["Mg", 0.5513, 0.8843, 0.8517], ["O", 0.426, 0.3735, 0.3465], ["Mg", 0.8191, 0.0462, 0.7554], ["O", 0.9911, 0.2323, 0.767], ["Mg", 0.2006, 0.4181, 0.6392], ["O", 0.1693, 0.1005, 0.7392], ["O", 0.627, 0.0593, 0.4705], ["Mg", 0.6139, 0.0984, 0.2564], ["La", 0.4288, 0.1751, 0.3185], ["La", 0.3588, 0.6405, 0.7718], ["O", 0.9366, 0.7908, 0.6995], ["O", 0.2461, 0.4675, 0.2905], ["O", 0.1352, 0.473, 0.8433], ["O", 0.7609, 0.2828, 0.7141], ["Mg", 0.5442, 0.8734, 0.3381], ["O", 0.7665, 0.9719, 0.3631], ["O", 0.6665, 0.0356, 0.798], ["O", 0.3836, 0.741, 0.4972], ["Mg", 0.762, 0.7251, 0.7421], ["O", 0.5838, 0.0785, 0.3406], ["O", 0.1932, 0.4467, 0.5631], ["H", 0.8609, 0.7904, 0.2402], ["H", 0.39, 0.0247, 0.2061], ["H", 0.1073, 0.6577, 0.2209], ["H", 0.6846, 0.6453, 0.1946], ["H", 0.9965, 0.186, 0.9112], ["H", 0.3662, 0.2873, 0.915], ["H", 0.5475, 0.0354, 0.9314], ["H", 0.1834, 0.4854, 0.8759]]}, "structure_after_r2scan": {"lattice_angstrom": [[11.0, 0.0, 0.0], [-5.5, 9.526, 0.0], [0.0, 0.0, 25.565]], "sites_fractional": [["Mo", 0.1552, 0.6144, 0.0628], ["S", 0.8209, 0.2787, 0.0018], ["S", 0.8228, 0.2828, 0.1245], ["Mo", 0.3219, 0.9473, 0.0637], ["S", 0.9891, 0.614, 0.001], ["S", 0.9877, 0.6135, 0.1235], ["Mo", 0.1557, 0.1135, 0.0644], ["S", 0.8216, 0.7816, 0.002], ["S", 0.8212, 0.7771, 0.1239], ["Mo", 0.322, 0.4467, 0.0626], ["S", 0.9888, 0.1124, 0.0035], ["S", 0.9892, 0.1152, 0.1255], ["Mo", 0.489, 0.7796, 0.0635], ["S", 0.1547, 0.4468, 0.0016], ["S", 0.1565, 0.4488, 0.1236], ["Mo", 0.4886, 0.2814, 0.0639], ["S", 0.1564, 0.9485, 0.0021], ["S", 0.1541, 0.9454, 0.1249], ["Mo", 0.654, 0.6131, 0.0626], ["S", 0.3207, 0.2784, 0.0029], ["S", 0.3225, 0.2817, 0.1254], ["Mo", 0.8221, 0.9465, 0.0647], ["S", 0.4877, 0.6136, 0.0013], ["S", 0.4877, 0.612, 0.1241], ["Mo", 0.6565, 0.1135, 0.0639], ["S", 0.3233, 0.7818, 0.0022], ["S", 0.3219, 0.78, 0.1244], ["Mo", 0.8216, 0.4472, 0.0623], ["S", 0.4889, 0.1149, 0.0035], ["S", 0.4896, 0.1147, 0.1246], ["Mo", 0.9888, 0.7804, 0.0625], ["S", 0.6535, 0.4462, 0.0014], ["S", 0.6564, 0.4486, 0.1243], ["Mo", 0.9881, 0.2807, 0.0632], ["S", 0.6573, 0.9464, 0.0034], ["S", 0.6549, 0.9455, 0.1254], ["O", 0.0472, 0.1916, 0.3046], ["O", 0.699, 0.5363, 0.7668], ["Mg", 0.6485, 0.1779, 0.8463], ["O", 0.5173, 0.7122, 0.3751], ["O", 0.1345, 0.1655, 0.4494], ["O", 0.3231, 0.7879, 0.3204], ["O", 0.01, 0.3113, 0.6474], ["La", 0.0451, 0.6382, 0.8376], ["La", 0.2128, 0.2266, 0.8167], ["O", 0.4009, 0.4562, 0.7898], ["Mg", 0.8068, 0.9161, 0.5552], ["O", 0.0323, 0.676, 0.3474], ["O", 0.2683, 0.5811, 0.6927], ["O", 0.6922, 0.5222, 0.6409], ["Mg", 0.0898, 0.8766, 0.573], ["O", 0.9537, 0.1183, 0.5583], ["La", 0.6073, 0.5361, 0.8493], ["La", 0.057, 0.1095, 0.6721], ["O", 0.4445, 0.2938, 0.5596], ["O", 0.7622, 0.2878, 0.5944], ["O", 0.2086, 0.0274, 0.354], ["Mg", 0.959, 0.2991, 0.8304], ["O", 0.3665, 0.487, 0.4653], ["O", 0.3686, 0.0042, 0.2401], ["Mg", 0.8087, 0.1597, 0.3282], ["Mg", 0.2107, 0.8444, 0.359], ["O", 0.6606, 0.9596, 0.5772], ["O", 0.6077, 0.0472, 0.9043], ["Mg", 0.1568, 0.5962, 0.3157], ["La", 0.8837, 0.7193, 0.4796], ["Mg", 0.5841, 0.5051, 0.5753], ["La", 0.0321, 0.3294, 0.2427], ["O", 0.9183, 0.9264, 0.2353], ["La", 0.6303, 0.2577, 0.5202], ["La", 0.996, 0.4738, 0.5611], ["La", 0.8723, 0.1309, 0.4689], ["O", 0.8776, 0.9078, 0.7841], ["O", 0.6296, 0.7535, 0.8604], ["O", 0.1439, 0.9184, 0.5001], ["Mg", 0.7674, 0.4296, 0.2758], ["Mg", 0.8007, 0.4345, 0.7675], ["Mg", 0.5057, 0.0577, 0.4168], ["La", 0.2004, 0.2314, 0.5355], ["Mg", 0.2384, 0.0483, 0.4367], ["O", 0.6885, 0.5068, 0.5126], ["O", 0.5031, 0.2406, 0.6774], ["Mg", 0.8724, 0.6937, 0.6336], ["Mg", 0.9659, 0.3494, 0.7165], ["O", 0.7657, 0.5165, 0.4096], ["Mg", 0.3628, 0.1975, 0.6261], ["O", 0.8197, 0.3622, 0.8368], ["O", 0.8671, 0.3319, 0.4914], ["Mg", 0.5681, 0.8916, 0.5088], ["O", 0.4556, 0.2037, 0.4327], ["O", 0.0381, 0.6255, 0.4862], ["O", 0.7896, 0.0156, 0.6789], ["La", 0.1841, 0.3283, 0.3752], ["Mg", 0.3676, 0.5825, 0.5312], ["O", 0.8817, 0.7981, 0.5704], ["O", 0.358, 0.8048, 0.8388], ["O", 0.9184, 0.3948, 0.3014], ["O", 0.5373, 0.8832, 0.2513], ["O", 0.0086, 0.5324, 0.7545], ["O", 0.4049, 0.8755, 0.6939], ["Mg", 0.7327, 0.9253, 0.245], ["Mg", 0.3602, 0.6458, 0.426], ["O", 0.3143, 0.9088, 0.4226], ["La", 0.5341, 0.4404, 0.4335], ["O", 0.1612, 0.817, 0.7775], ["O", 0.6422, 0.7175, 0.2209], ["Mg", 0.8227, 0.1468, 0.6148], ["O", 0.0487, 0.6908, 0.6098], ["La", 0.9492, 0.4658, 0.4103], ["O", 0.4988, 0.6225, 0.5892], ["La", 0.1542, 0.7275, 0.6938], ["Mg", 0.7075, 0.8338, 0.4005], ["O", 0.7955, 0.1336, 0.2453], ["Mg", 0.6976, 0.3484, 0.6533], ["O", 0.2879, 0.3181, 0.6515], ["La", 0.534, 0.0912, 0.7341], ["O", 0.9912, 0.1694, 0.8756], ["O", 0.4031, 0.3344, 0.8875], ["Mg", 0.3361, 0.8104, 0.2457], ["O", 0.1778, 0.0507, 0.609], ["O", 0.1337, 0.9863, 0.8478], ["Mg", 0.2258, 0.7947, 0.4825], ["La", 0.8916, 0.8952, 0.8722], ["O", 0.1476, 0.6345, 0.2337], ["Mg", 0.8439, 0.6462, 0.3523], ["O", 0.582, 0.6993, 0.7228], ["Mg", 0.0598, 0.9174, 0.7653], ["O", 0.8663, 0.6767, 0.8666], ["O", 0.4678, 0.1363, 0.8139], ["O", 0.9285, 0.2415, 0.3923], ["O", 0.7235, 0.5754, 0.2924], ["La", 0.4948, 0.5843, 0.295], ["La", 0.5512, 0.809, 0.6493], ["La", 0.9852, 0.9688, 0.3245], ["O", 0.7308, 0.8701, 0.479], ["O", 0.6004, 0.2679, 0.2538], ["O", 0.8666, 0.8063, 0.3934], ["La", 0.4919, 0.4488, 0.705], ["O", 0.182, 0.5337, 0.39], ["Mg", 0.2999, 0.9553, 0.829], ["Mg", 0.5615, 0.8905, 0.8553], ["O", 0.4235, 0.3831, 0.347], ["Mg", 0.8164, 0.0396, 0.7571], ["O", 0.9943, 0.2272, 0.7655], ["Mg", 0.2142, 0.4401, 0.6378], ["O", 0.1867, 0.1082, 0.7415], ["O", 0.623, 0.0665, 0.473], ["Mg", 0.5972, 0.0899, 0.2439], ["La", 0.4376, 0.1865, 0.3193], ["La", 0.3664, 0.6466, 0.7749], ["O", 0.9513, 0.8002, 0.6991], ["O", 0.2477, 0.4789, 0.2867], ["O", 0.1486, 0.474, 0.8436], ["O", 0.7635, 0.2951, 0.7151], ["Mg", 0.5287, 0.8842, 0.3303], ["O", 0.7503, 0.9521, 0.3358], ["O", 0.6705, 0.0389, 0.8004], ["O", 0.3754, 0.7444, 0.4958], ["Mg", 0.7743, 0.7363, 0.7403], ["O", 0.5847, 0.0886, 0.3445], ["O", 0.1909, 0.4442, 0.5608], ["H", 0.887, 0.8315, 0.2242], ["H", 0.3458, 0.0466, 0.2118], ["H", 0.0759, 0.6583, 0.2271], ["H", 0.7008, 0.6748, 0.2234], ["H", 0.0125, 0.1974, 0.9117], ["H", 0.4042, 0.2565, 0.904], ["H", 0.5347, 0.0355, 0.9278], ["H", 0.1975, 0.4846, 0.8761]]}, "definitions": "The barrier for holes is the channel's valence edge less the insulator's, and that for electrons is the insulator's conduction edge less the channel's. By our own rule, the glass's valence edge passes over one filled level for every 20 anions, which in oxides usually puts it 0.2 to 0.7 eV under the highest, and with nitrogen can put it further. Its conduction edge passes over up to as many empty levels that are spread over fewer than ten atoms.", "run_times": ["r²SCAN and HSE06 on the channel in our DFT code, 2 runs (3 to 12 atoms): 8 to 30 s each on 16 vCPUs (AMD EPYC, Intel Xeon).", "melt, quench and vibrations of the glass with PET-MAD, 6 runs (110 atoms): 2,169 to 2,348 s each on 4 vCPUs (AMD EPYC).", "r²SCAN relaxation of the glass in our DFT code, 6 runs (110 atoms): 108 to 551 s each on 16 vCPUs (AMD EPYC).", "levels of the glass in our DFT code, once with HSE06 and twice with dielectric-dependent PBE0, 6 runs (110 atoms): 311 to 497 s each on 16 vCPUs (AMD EPYC).", "melt and quench of the film with PET-MAD, 16 runs (133 atoms): 768 to 2,721 s each on 4 vCPUs (AMD EPYC, Intel Xeon).", "relaxation of the sheet on the film with PET-MAD and D3, 16 runs (169 atoms): 259 to 857 s each on 4 vCPUs (AMD EPYC, Intel Xeon).", "r²SCAN+rVV10 relaxation of the stack in our DFT code, 16 runs (169 atoms): 80 to 221 s each on 16 vCPUs (AMD EPYC, Intel Xeon)."]}